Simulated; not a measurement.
{"formula": "Al2AsP", "space_group": "P-4m2", "property": "point defect", "of": {"defect": "P on Al's site"}, "method": {"name": "DD-RSH-CAM supercell at one k-point, with the atoms held where r²SCAN left them after a search in PBEsol, and corrected for its size", "program": "VASP 6.6.1, with our DFT code for the band gap and the permittivities, and pydefect 0.10.1 for the correction"}, "notes": ["Charges from +2 to −2 were calculated, in a supercell of 48 atoms whose images lie 10.4 Å apart. There, at one mean-value k-point, away from Γ, VASP relaxed 20 defect structures with PBEsol, and then, with r²SCAN, the best at each charge that the defect held. A relaxation stops, often at its first step in the second functional, once it is predicted to gain under 4 meV more in the first or 8 meV in the second, and that gain is counted. One that runs out of steps may have up to 50 meV left. The size correction (after Kumagai and Oba) uses a static permittivity of 9.8 to 9.9 by axis.", "VASP then ran DD-RSH-CAM on four of the defect's structures and on the perfect cell, with the atoms held. Those are the states that were stable in r²SCAN or might become so, and the hybrid hasn't tested any other charge. The valence-band top is the perfect cell's highest level, moved by r²SCAN's step from its k-point to the true top, and the gap of 2.1 eV is DD-RSH-CAM's by our DFT code. DD-RSH-CAM's share of exact exchange falls from 100% at short range to 13% at long range, which is the inverse of the crystal's electronic permittivity, and is half way between at 0.4 Å.", "Only the nearest neighbours are listed, so longer bonds may be left out.", "The remaining notes are on the crystal's structure and ground state.", "The gap in r²SCAN is typically 20 to 30% too narrow, by our tests."], "caution": "Some of these results are doubtful; see the notes after them.", "values": {"host_band_gap_eV": 2.11, "stable_charges": [2, 1, 0], "transition_levels": [{"charges": "+2/+1", "above_valence_band_eV": 1.15, "below_conduction_band_eV": 0.97}, {"charges": "+1/0", "above_valence_band_eV": 1.53, "below_conduction_band_eV": 0.59}]}, "structure": {"cell": {"a": 3.943, "c": 5.578}, "sites": [["Al", "2g", 0, 0.5, 0.2581], ["As", "1a", 0, 0, 0], ["P", "1c", 0.5, 0.5, 0.5]], "relaxed_in": "r²SCAN", "starting_structure": "a calculated one, made by putting other elements into a structure from the Materials Project or the Crystallography Open Database and relaxing it with the learned potential PET-OMat"}, "ground_state": {"method": "r²SCAN", "program": "our DFT code", "energy_above_hull_meV_per_atom": 7, "magnetic_order": "none"}, "notes_on_the_results": {"notes": ["As the Fermi level rises through the gap, the defect's charge goes from +2 to +1, then 0. (+2/+1) lies 1.15 eV above the valence-band top and 0.97 eV below the conduction-band bottom. (+1/0) lies 1.53 eV above the valence-band top and 0.59 eV below the conduction-band bottom. No negative state was found to be stable in the gap (though the crossing (0/−1) lies only 0.14 eV inside the conduction band).", "Counting from the valence-band top, the study from r²SCAN's energies, in HSE06's gap of 1.9 eV, has (+2/+1) at 0.95 eV; (+1/0) at 1.36 eV. That puts (+2/+1) 0.97 eV and (+1/0) 0.55 eV below HSE06's conduction-band bottom.", "At a charge of +2, it has 2 P at 2.26 Å and 2 As at 2.36 Å, where Al had 2 P at 2.39 Å and 2 As at 2.44 Å. At a charge of +1, with one unpaired electron and 83% of the atoms' spin on three P and two As, it has 2 P at 2.35 Å and 2 As at 2.42 Å, where Al had 2 P at 2.39 Å and 2 As at 2.44 Å. At a charge of 0, it has 2 P at 2.45 Å and 2 As at 2.47 Å, where Al had 2 P at 2.39 Å and 2 As at 2.44 Å.", "Another form of this crystal is 3 meV per atom lower, so this one may be unstable to a distortion that this supercell can't hold."], "on_the_method": {"known_error": "This sort of defect wasn't checked systematically, but donors' levels deeper than 0.1 eV were 0.4 eV from measured ones on average, and anion vacancies' 0.2 eV."}}, "run_times": {"this_property": ["Our DFT code, r²SCAN DFPT permittivity and Born charges with their ground state (4 atoms, 245 k-points, 700-point k-mesh for the density and further k-points of its own for the field's response): 4 s on one H100 GPU.", "Our DFT code, RPA@r²SCAN dielectric matrix at one q-point with its ground state (4 atoms, 4 k-points, 779 empty bands, 150 eV screening cutoff): 6 s on 4 vCPUs (AMD EPYC).", "Our DFT code, DD-RSH-CAM single point (4 atoms, 108 k-points): 12 s on 16 vCPUs (AMD EPYC).", "Our DFT code, r²SCAN single point (4 atoms, 96 k-points): 5 s on 4 vCPUs (AMD EPYC).", "Our DFT code, HSE06 single point (4 atoms, 108 k-points): 10 s on 16 vCPUs (AMD EPYC).", "Our DFT code, r²SCAN single point with band energies (4 atoms, 216 k-points, bands at 4 k-points): 6 s on 4 vCPUs (AMD EPYC).", "Our DFT code, r²SCAN DFPT Γ-point phonons, permittivity and Born charges with their ground state (4 atoms, 245 k-points, 700-point k-mesh for the density and further k-points of its own for the field's response): 57 s on 4 vCPUs (AMD EPYC).", "pydefect, finite-size charge corrections, 22 runs: 2 to 3 s each on 4 vCPUs, summing to 51 s.", "Its runs, timed or not, include those on the perfect crystal, and the semilocal search for the defect's structures."]}}